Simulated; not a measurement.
{"formula": "Bi2MoO6", "space_group": "Pca2_1", "property": "effective masses", "method": {"name": "r²SCAN without spin–orbit coupling or phonons, as the bare bands' conductivity masses, averaged over each edge's carriers at 300 K", "program": "The DFT code and BoltzTraP2 26.3.1", "known_error": "We have no test on bands as narrow as its holes', whose masses depend strongly on the functional, and whose real carriers often hop as small polarons, while in our tests the electrons' masses of 12 semiconductors were 8% off HSE06's."}, "notes": ["A carrier's mass is the harmonic mean over directions.", "The distance to the next band is the least at one k-point, among the states within 0.1 eV of the edge.", "Coordinates of k are in the reciprocal axes of the conventional cell."], "caution": "The crystal's structure or ground state is in some doubt; see the notes after the results.", "structure": {"cell": {"a": 5.54, "b": 16.318, "c": 5.551}, "sites": [["Bi", "4a", 0.0256, 0.0772, 0.0126], ["Bi", "4a", 0.0234, 0.5771, 0.5], ["Mo", "4a", 0.0073, 0.7496, 0.9806], ["O", "4a", 0.0723, 0.6431, 0.8836], ["O", "4a", 0.0816, 0.1445, 0.4004], ["O", "4a", 0.1973, 0.272, 0.7145], ["O", "4a", 0.2228, 0.7713, 0.6375], ["O", "4a", 0.2352, -0.0003, 0.7257], ["O", "4a", 0.2356, 0.4997, 0.211]], "relaxed_in": "r²SCAN", "starting_structure": "a measured one from the Crystallography Open Database"}, "values": {"electron_mass_mₑ": 2.1, "electron_masses_by_direction_mₑ": {"along c": 1.0, "along a": 2.2, "along b": 26}, "electron_density_of_states_mass_mₑ": 3.2, "effective_density_of_conduction_states_at_300_K_per_cm3": 1.4e+20, "conduction_bottom_at": "near k = (0.2, 0, 0)", "distance_to_the_next_conduction_band_eV": 0.0, "hole_mass_mₑ": 3.6, "hole_masses_by_direction_mₑ": {"along b": 2.6, "along a": 4.1, "along c": 4.7}, "hole_density_of_states_mass_mₑ": 3.2, "effective_density_of_valence_states_at_300_K_per_cm3": 1.5e+20, "valence_top_at": "Γ", "distance_to_the_next_valence_band_eV": 0.0}, "ground_state": {"method": "r²SCAN", "program": "dft", "energy_above_hull_meV_per_atom": 0, "magnetic_order": "none"}, "notes_on_the_results": {"notes": ["The remaining notes are on the crystal's structure and ground state.", "Only estimates put some other structures of this formula higher, so one may still be lower. They rest partly on a stored DFT result in the DFT code's r²SCAN+rVV10, shifted by a fit to the scale of the DFT code's r²SCAN, and partly on a structure that a learned potential relaxed, and DFT didn't.", "Without spin–orbit coupling, a wide gap in r²SCAN of an oxide of Bi is typically within about 10% of the measured edge of absorption."]}, "run_times": {"this_property": ["r²SCAN single point with band energies, 6 runs (36 atoms, 18 k-points): from 21 s (bands at 19 k-points) to 3.5 min (bands at 320 k-points) on 16 vCPUs (AMD EPYC), summing to 11 min.", "r²SCAN single point with band energies (36 atoms, 18 k-points, bands at 1 k-point): 24 s on 4 vCPUs (AMD EPYC).", "BoltzTraP2, band interpolation and Boltzmann transport (36 atoms, 10 bands, 439 irreducible k-points): 12 s on 4 vCPUs (AMD EPYC).", "Together these used 3.1 vCPU-hours."]}}